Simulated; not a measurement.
{"formula": "Li2BaHfCl8", "space_group": "C2/m", "property": "relaxed structure and formation energy", "method": {"name": "r²SCAN+rVV10", "program": "dft"}, "notes": ["A learned potential took the relaxation's first steps, and DFT finished it. No distortion of lower symmetry was looked for, except any that an order of spins or orbitals brings, so the crystal may be unstable against one.", "The values with spin–orbit coupling rest on a further run, with no atom moved. All the others leave it out.", "The hull is built from a list of measured and predicted phases of these elements, in the same method. Most of those were relaxed by a learned potential and then loosely by DFT, which in a few left the potential's cell as it was.", "In our tests the cohesive energies of 22 transition metals missed by 0.4 eV per atom on average, and a compound carries its elements' errors in proportion.", "A label such as Cl1 counts that element's sites, in the structure's order.", "The formation energy is relative to bcc Li, bcc Ba, hcp Hf and Cl₂ molecules.", "Our list of phases has no other structure of this formula, so none was compared.", "The gap of a halide in r²SCAN+rVV10 is typically 25 to 35% too narrow, by our tests."], "caution": "Some of these results are doubtful; see the notes after them.", "values": {"formation_energy_eV_per_atom": -2.3, "energy_above_hull_meV_per_atom": 93, "cohesive_energy_eV_per_atom": 4.19, "band_gap_eV": 3.88, "gap_is_direct": true, "least_direct_gap_eV": 3.88, "density_g_per_cm3": 3.23, "volume_Å3_per_atom": 26.27, "magnetic_order": "none", "formation_energy_with_spin_orbit_eV_per_atom": -2.299, "band_gap_with_spin_orbit_eV": 3.85, "least_direct_gap_with_spin_orbit_eV": 3.85, "dimensions_of_bonding": 3, "is_polar": false, "nearest_neighbours_Å": {"Li–Cl": 2.34, "Hf–Cl": 2.41, "Ba–Cl": 2.99}, "neighbours": {"Li": "5 Cl at 2.34 to 2.67 Å", "Ba": "6 Cl (2 at 2.99 and 4 at 3.11 Å)", "Hf": "6 Cl (2 at 2.41 and 4 at 2.47 Å) [HfCl₆ octahedron]", "Cl1": "1 Hf at 2.41 Å and 1 Li at 2.67 Å", "Cl2": "2 Li at 2.34 and 2.53 Å (96° apart) and 1 Ba at 2.99 Å", "Cl3": "1 Hf at 2.47 Å, 1 Li at 2.49 Å and 1 Ba at 3.11 Å"}, "shortest_distances_of_other_pairs_Å": {"Li–Li": 3.63}, "lowest_mixture_of_other_formulas": [{"formula": "Li2HfCl6", "space_group": "P-31c", "share_of_atoms": 0.75, "formation_energy_eV_per_atom": -2.18, "structure_is_by_analogy": true}, {"formula": "BaCl2", "space_group": "Pnma", "share_of_atoms": 0.25, "formation_energy_eV_per_atom": -3.03, "structure_is_from": "the Materials Project"}], "energy_above_that_mixture_meV_per_atom": 93}, "structure": {"cell": {"a": 9.252, "b": 7.973, "c": 8.677, "beta": 99.95}, "sites": [["Li", "4i", 0.452, 0, 0.7883], ["Ba", "2a", 0, 0, 0], ["Hf", "2c", 0, 0, 0.5], ["Cl", "4i", 0.2633, 0, 0.5175], ["Cl", "4i", 0.3234, 0, -0.0017], ["Cl", "8j", 0.0235, 0.2163, 0.7065]], "relaxed_in": "r²SCAN+rVV10", "before_relaxation": {"source": "a calculated one from the Alexandria database", "space_group": "C2/m", "cell": {"a": 9.517, "b": 8.193, "c": 8.808, "beta": 91.09}, "sites": [["Li", "4i", 0.4954, 0, 0.8083], ["Ba", "2a", 0, 0, 0], ["Hf", "2c", 0, 0, 0.5], ["Cl", "4i", 0.2516, 0, 0.5029], ["Cl", "4i", 0.3216, 0, 0.0004], ["Cl", "8j", 0.0018, 0.2133, 0.7037]]}}, "notes_on_the_results": {"notes": ["The crystal's relaxation moved far from the starting structure.", "Through its 5 Cl, Li shares an edge with 1 Li, and corners with 4 Ba and 3 Hf. Through its 6 Cl, Ba shares edges with 2 Hf, and corners with 8 Li. Through its 6 Cl, Hf shares edges with 2 Ba, and corners with 6 Li.", "No moments survive from a start with parallel spins.", "The band gap is direct, at Γ."], "on_the_method": {"known_error": "On compounds with a large volume per atom in our tests, it missed measured formation enthalpies by 0.06 eV per atom and volumes by 1.7% on average. Its competing phases and elements may have used any of our builds. Put on one zero, their energies agreed within 0.13 meV per atom in nine of ten, but about one magnetic run in fifty ended in another state."}}, "run_times": {"relaxation_and_ground_state": ["The learned potential PET-MAD, first guess at the structure, which DFT may not use (12 atoms): 18 s on 4 vCPUs (AMD EPYC).", "r²SCAN+rVV10 single point, 2 runs (12 atoms): 11 s (24 k-points) and 20 s (32 k-points, spin-polarised) on 4 vCPUs (Intel Xeon).", "r²SCAN+rVV10 single point (12 atoms, 128 k-points): 16 s on 16 vCPUs (Intel Xeon).", "r²SCAN+rVV10 relaxation, 2 runs (12 atoms): 6 s (30 k-points, 2 steps) and 12 s (32 k-points, 10 steps) on 16 vCPUs (Intel Xeon).", "r²SCAN+rVV10 single point with band energies (12 atoms, 30 k-points, bands at 77 k-points): 9 s on 16 vCPUs (Intel Xeon).", "r²SCAN+rVV10 single point with band energies (12 atoms, 30 k-points, bands at 5 k-points): 14 s on 4 vCPUs (Intel Xeon).", "r²SCAN+rVV10+SOC single point with band energies (12 atoms, 24 k-points, bands at 10 k-points): 13 s on 16 vCPUs (Intel Xeon).", "Together these used 19 vCPU-minutes."]}}